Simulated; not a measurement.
{"material": "Pd₂Si on CdS(10-10)", "family": "semiconductors under one contact", "design": {"semiconductor": "CdS", "face": "(10-10)", "contact": "Pd2Si"}, "name": "Pd₂Si on CdS(10-10)", "semiconductor": "CdS", "semiconductor_face": "(10-10)", "contact": "Pd2Si", "contact_structure": "Fe₂P type", "contact_space_group": "P-62m", "spin": "none, so any magnetic order is left out", "terminating_element": null, "segregated_element": null, "method": "Periodic cells of alternating semiconductor and contact, each with two interfaces and its own orientation of the contact, which takes the strain. The learned potential PET-MAD chose each cell's endings and arrangement. Our DFT code then relaxed all but the semiconductor's middle in r²SCAN (PAW, 480 eV). A barrier joins r²SCAN's Fermi level to the bulk's HSE06 band edges through the electrostatic potential in that middle, with spin–orbit coupling in the valence edge. It and the interface energy are means of the cell's two interfaces. The interface energy is against the bulk semiconductor and the strained contact, whose strain energy is the learned potential's, at the chemical potentials given, which are in the middle of any range that is left free, and against the pure element for any added atoms. That with no reservoir has each cell at the potentials that favour it least, of those that the two crystals allow. A relaxation has settled once its forces are under 0.12 eV/Å and the next step promises under 0.03 eV, or once they are under 0.35 eV/Å and two steps have gained under 0.03 eV.", "check_against_measurements": {"summary": "The calculated electron barriers were compared with 84 published values, for cleanly laid metals and a few silicides on 16 semiconductors, and their difference between two semiconductors under one contact was 0.42 eV off (root mean square), or 0.38 eV without two partly finished cases. Diamond, SiC, GaN and ZnO were then set aside, as their barriers had been 0.6 to 1.2 eV off in separate checks of changing the contact, and on the other eleven it was 0.30 eV off, against 0.58 eV for predicting none, with barriers that were 0.16 eV too low on average, and nearly 0.4 eV on ZnS, ZnTe and CdTe. The difference between two contacts on one III–V crystal was worse than predicting none, and so was that between two nitrides or other such compounds on Si or Ge. On Ge, counting a later comparison, six of the seven contacts that were calculated under 0.35 eV measure 0.49 to 0.60. The ordered alloys, InAs, GaSb, AlSb, AlP, BP, BAs, BeTe, CdSe, the polar faces of CdS, compound contacts on any of these but Si and Ge, hole barriers, interface energies and the effect of changing the face are unchecked.", "properties": {"electron barrier": {"bar": "missed, with an error in a change of 0.42 eV, against a bar of 0.40 and 1.50 for predicting no change, once two partly finished cases are counted", "least_change_taken_as_resolved": "0.45 eV"}}, "failed": {"a barrier's change between two contacts on one III–V crystal": "an error in a change of 0.22 eV, against a bar of 0.40 and 0.17 for predicting no change", "a barrier's change between two nitrides or other such compounds on Si or Ge": "an error in a change of 0.36 eV, against a bar of 0.40 and 0.26 for predicting no change"}}, "notes": ["every interface is clean and at 0 K; the search lets the outer 3 to 4 Å of each crystal mix, which for a reactive metal can take up most or all of the contact, as that may be only 11 Å thick", "the search is short and can miss the lowest arrangement, and the barriers have no image lowering or band bending", "the k-mesh is shifted to leave out the zone's centre, so states at a band's very edge aren't sampled; a negative barrier means that the Fermi level lies in the band, and its size is rough", "VASP supplied the band edges' small steps from the k-mesh to the true extrema, and the spin–orbit shift"], "electron_barrier_eV": 0.56, "hole_barrier_eV": 1.6, "hse06_band_gap_eV": 2.16, "interface_energy_J_per_m2": 1.14, "interface_energy_with_no_reservoir_J_per_m2": 1.36, "values_are": "means over the cells", "cells_without_a_result": 0, "barrier_standard_error_eV": 0.08, "barrier_standard_error_is": "from the 0.14 eV by which such a contact's cells usually scatter", "chemical_potentials_against_the_elements_eV": {"Cd": -0.81, "S": -0.81, "Pd": -0.52, "Si": -1.04}, "cells": [{"contact_face": "(10-11)", "contact_strains_percent": [4.7, -5.3], "area_angstrom2": 84.8, "formula": "Cd42Pd52S42Si24", "electron_barrier_eV": 0.56, "hole_barrier_eV": 1.61, "interface_energy_J_per_m2": 1.08, "k_mesh": [4, 2, 1], "largest_force_eV_per_angstrom": 0.041, "relaxation_settled": true, "thickest_mixed_layer_angstrom": 0.0, "contact_atoms": 76, "contact_atoms_over_3.6_angstrom_from_the_semiconductors": 54, "structure_from_the_learned_potential": {"lattice_angstrom": [[0.0, 6.778, 0.0], [-12.511, 0.0, 0.0], [-2.363, 0.02, 38.278]], "species": ["Pd", "Pd", "Pd", "Pd", "Pd", "Pd", "Si", "Si", "Pd", "Pd", "Si", "Si", "Si", "Si", "Pd", "Pd", "Pd", "Pd", "Pd", "Pd", "Pd", "Cd", "S", "S", "S", "Cd", "Cd", "Cd", "Cd", "S", "S", "Cd", "S", "S", "S", "S", "Cd", "Cd", "Cd", "Cd", "S", "Cd", "S", "Cd", "S", "Cd", "S", "Cd", "S", "Cd", "S", "Cd", "S", "Cd", "S", "Cd", "S", "Cd", "S", "Cd", "S", "Cd", "S", "Cd", "S", "Cd", "S", "Cd", "S", "Cd", "S", "Cd", "S", "Cd", "S", "Cd", "S", "Cd", "S", "Cd", "S", "Cd", "S", "Cd", "S", "Cd", "S", "Cd", "Cd", "Cd", "S", "S", "S", "S", "Cd", "S", "S", "Cd", "Cd", "Cd", "Cd", "S", "S", "S", "Cd", "Pd", "Pd", "Pd", "Pd", "Pd", "Pd", "Pd", "Si", "Si", "Si", "Si", "Pd", "Pd", "Si", "Si", "Pd", "Pd", "Pd", "Pd", "Pd", "Pd", "Pd", "Pd", "Pd", "Pd", "Si", "Si", "Si", "Si", "Pd", "Pd", "Si", "Si", "Pd", "Pd", "Pd", "Pd", "Pd", "Pd", "Pd", "Pd", "Pd", "Pd", "Si", "Si", "Si", "Si", "Pd", "Pd", "Si", "Si", "Pd", "Pd", "Pd", "Pd"], "cartesian_positions_angstrom": [[-5.293, 2.771, -16.253], [-11.477, 6.195, -16.042], [-8.745, 5.354, -16.064], [-2.594, 2.085, -15.818], [-0.277, 3.459, -15.584], [-6.573, 0.032, -15.231], [-6.736, 4.344, -15.114], [-0.441, 0.939, -14.899], [-4.406, 5.07, -14.727], [-10.611, 1.83, -14.799], [-10.643, 4.279, -14.729], [-4.433, 0.951, -14.545], [-2.093, 4.354, -14.296], [-8.323, 1.226, -14.054], [-2.374, 0.032, -13.826], [-8.595, 3.628, -13.757], [0.022, 5.405, -13.599], [-6.202, 2.334, -13.626], [-9.796, 6.27, -13.562], [-3.498, 2.774, -13.229], [-0.669, 2.404, -13.083], [-4.116, 0.136, -11.649], [-8.353, 4.25, -11.472], [-0.009, 4.217, -11.44], [-4.209, 4.27, -11.476], [-8.262, 0.08, -11.377], [-12.556, 0.217, -11.402], [-10.421, 3.424, -10.231], [-6.256, 3.396, -10.264], [-6.164, 0.833, -10.266], [-10.41, 0.866, -10.206], [-2.149, 3.436, -10.224], [-2.143, 0.868, -10.144], [-10.426, 4.236, -7.822], [-6.271, 4.22, -7.852], [-2.093, 4.228, -7.808], [-10.426, 6.792, -7.799], [-6.242, 6.774, -7.831], [-2.097, 6.777, -7.76], [-8.344, 3.397, -6.619], [-8.324, 0.836, -6.628], [-4.188, 3.407, -6.623], [-4.191, 0.849, -6.603], [-12.514, 3.402, -6.62], [-12.508, 0.846, -6.607], [-4.17, 0.003, -4.214], [-4.17, 4.226, -4.214], [-12.511, 0.003, -4.214], [-12.511, 4.226, -4.214], [-8.341, 0.003, -4.214], [-8.341, 4.226, -4.214], [-6.256, 3.392, -3.01], [-6.256, 0.837, -3.01], [-2.085, 3.392, -3.01], [-2.085, 0.837, -3.01], [-10.426, 3.392, -3.01], [-10.426, 0.837, -3.01], [-2.085, 0.003, -0.602], [-2.085, 4.226, -0.602], [-10.426, 0.003, -0.602], [-10.426, 4.226, -0.602], [-6.256, 0.003, -0.602], [-6.256, 4.226, -0.602], [-4.17, 3.392, 0.602], [-4.17, 0.837, 0.602], [-12.511, 3.392, 0.602], [-12.511, 0.837, 0.602], [-8.341, 3.392, 0.602], [-8.341, 0.837, 0.602], [-12.511, 0.003, 3.01], [-12.511, 4.226, 3.01], [-8.341, 0.003, 3.01], [-8.341, 4.226, 3.01], [-4.17, 0.003, 3.01], [-4.17, 4.226, 3.01], [-2.085, 3.392, 4.214], [-2.085, 0.837, 4.214], [-10.426, 3.392, 4.214], [-10.426, 0.837, 4.214], [-6.256, 3.392, 4.214], [-6.256, 0.837, 4.214], [-10.425, 0.009, 6.617], [-10.427, 4.232, 6.61], [-6.24, 0.015, 6.619], [-6.235, 4.235, 6.606], [-2.079, 0.004, 6.616], [-2.101, 4.222, 6.63], [-8.327, 3.386, 7.763], [-4.182, 3.382, 7.831], [-12.51, 3.398, 7.799], [-8.334, 0.837, 7.805], [-4.154, 0.829, 7.846], [-12.51, 0.843, 7.824], [-8.286, 4.255, 10.148], [-8.284, 0.045, 10.218], [-0.027, 4.253, 10.204], [-4.264, 4.217, 10.269], [-4.168, 6.778, 10.251], [-0.004, 0.036, 10.233], [-10.392, 3.611, 11.394], [-2.171, 3.458, 11.379], [-6.217, 0.873, 11.46], [-10.417, 0.828, 11.442], [-2.079, 0.857, 11.463], [-6.31, 3.508, 11.643], [-9.732, 5.794, 13.073], [-6.909, 6.18, 13.232], [-0.605, 2.907, 13.553], [-4.202, 5.747, 13.634], [-10.43, 2.032, 13.592], [-1.812, 0.261, 13.752], [-8.034, 3.439, 13.826], [-2.081, 4.634, 14.049], [-8.311, 0.988, 14.29], [-5.973, 4.357, 14.548], [-12.275, 0.916, 14.722], [-12.308, 5.241, 14.796], [-6.002, 1.703, 14.729], [-9.963, 4.349, 14.907], [-3.67, 0.971, 15.117], [-3.832, 3.438, 15.222], [-10.127, 0.088, 15.568], [-7.816, 5.485, 15.821], [-1.658, 1.984, 16.057], [-11.438, 2.825, 16.043], [-5.116, 6.181, 16.258], [-2.353, 5.632, 16.29], [-8.676, 2.388, 16.428], [-12.449, 0.096, 17.107], [-6.21, 3.509, 16.891], [-0.27, 4.471, 17.17], [-6.562, 1.079, 17.085], [-10.385, 1.189, 17.648], [-4.132, 4.355, 17.598], [-10.358, 4.974, 17.607], [-4.16, 1.758, 17.648], [-1.748, 1.088, 18.319], [-8.018, 4.416, 18.16], [-2.058, 3.562, 18.417], [-8.355, 0.104, 18.268], [-12.13, 2.404, 18.739], [-6.015, 5.532, 18.936], [-9.433, 2.808, 19.256], [-3.335, 6.198, 19.018], [-0.635, 5.802, 19.537], [-6.749, 2.148, 19.346], [-10.703, 0.173, 19.855], [-4.405, 3.492, 20.009], [-11.015, 4.478, 19.954], [-4.744, 1.029, 20.123], [-8.628, 0.966, 20.674], [-2.377, 4.585, 20.621], [-8.604, 5.144, 20.629], [-2.403, 1.58, 20.665], [-12.489, 1.08, 21.108], [-6.198, 4.462, 21.2], [-0.317, 3.485, 21.162], [-6.555, 0.119, 21.389], [-10.414, 2.244, 21.982], [-4.087, 5.782, 21.845]]}, "structure_relaxed_in_r2scan": {"lattice_angstrom": [[0.0, 6.778, 0.0], [-12.511, 0.0, 0.0], [-2.342, 0.016, 38.276]], "species": ["Pd", "Pd", "Pd", "Pd", "Pd", "Pd", "Si", "Si", "Pd", "Pd", "Si", "Si", "Si", "Si", "Pd", "Pd", "Pd", "Pd", "Pd", "Pd", "Pd", "Cd", "S", "S", "S", "Cd", "Cd", "Cd", "Cd", "S", "S", "Cd", "S", "S", "S", "S", "Cd", "Cd", "Cd", "Cd", "S", "Cd", "S", "Cd", "S", "Cd", "S", "Cd", "S", "Cd", "S", "Cd", "S", "Cd", "S", "Cd", "S", "Cd", "S", "Cd", "S", "Cd", "S", "Cd", "S", "Cd", "S", "Cd", "S", "Cd", "S", "Cd", "S", "Cd", "S", "Cd", "S", "Cd", "S", "Cd", "S", "Cd", "S", "Cd", "S", "Cd", "S", "Cd", "Cd", "Cd", "S", "S", "S", "S", "Cd", "S", "S", "Cd", "Cd", "Cd", "Cd", "S", "S", "S", "Cd", "Pd", "Pd", "Pd", "Pd", "Pd", "Pd", "Pd", "Si", "Si", "Si", "Si", "Pd", "Pd", "Si", "Si", "Pd", "Pd", "Pd", "Pd", "Pd", "Pd", "Pd", "Pd", "Pd", "Pd", "Si", "Si", "Si", "Si", "Pd", "Pd", "Si", "Si", "Pd", "Pd", "Pd", "Pd", "Pd", "Pd", "Pd", "Pd", "Pd", "Pd", "Si", "Si", "Si", "Si", "Pd", "Pd", "Si", "Si", "Pd", "Pd", "Pd", "Pd"], "cartesian_positions_angstrom": [[-5.314, 2.788, -16.246], [-11.487, 6.201, -16.053], [-8.739, 5.367, -16.09], [-2.619, 2.119, -15.802], [-0.284, 3.463, -15.559], [-6.571, 0.057, -15.251], [-6.729, 4.386, -15.141], [-0.451, 0.973, -14.98], [-4.39, 5.097, -14.718], [-10.602, 1.825, -14.818], [-10.618, 4.283, -14.774], [-4.401, 0.945, -14.555], [-2.102, 4.366, -14.296], [-8.32, 1.228, -14.083], [-2.332, 0.067, -13.822], [-8.575, 3.617, -13.8], [0.055, 5.394, -13.594], [-6.165, 2.333, -13.631], [-9.773, 6.262, -13.582], [-3.505, 2.791, -13.207], [-0.67, 2.371, -13.082], [-4.119, 0.149, -11.668], [-8.342, 4.244, -11.474], [-0.006, 4.187, -11.435], [-4.226, 4.283, -11.42], [-8.281, 0.085, -11.398], [-12.584, 0.214, -11.433], [-10.404, 3.401, -10.253], [-6.266, 3.393, -10.241], [-6.186, 0.838, -10.261], [-10.428, 0.846, -10.191], [-2.158, 3.424, -10.231], [-2.152, 0.856, -10.11], [-10.427, 4.225, -7.83], [-6.274, 4.223, -7.83], [-2.087, 4.222, -7.802], [-10.428, 6.776, -7.798], [-6.248, 6.774, -7.839], [-2.1, 6.762, -7.746], [-8.352, 3.388, -6.618], [-8.329, 0.833, -6.624], [-4.183, 3.399, -6.624], [-4.198, 0.846, -6.6], [-12.508, 3.392, -6.622], [-12.506, 0.84, -6.601], [-4.17, 0.003, -4.214], [-4.17, 4.226, -4.214], [-12.511, 0.003, -4.214], [-12.511, 4.226, -4.214], [-8.341, 0.003, -4.214], [-8.341, 4.226, -4.214], [-6.256, 3.392, -3.01], [-6.256, 0.837, -3.01], [-2.085, 3.392, -3.01], [-2.085, 0.837, -3.01], [-10.426, 3.392, -3.01], [-10.426, 0.837, -3.01], [-2.085, 0.003, -0.602], [-2.085, 4.226, -0.602], [-10.426, 0.003, -0.602], [-10.426, 4.226, -0.602], [-6.256, 0.003, -0.602], [-6.256, 4.226, -0.602], [-4.17, 3.392, 0.602], [-4.17, 0.837, 0.602], [-12.511, 3.392, 0.602], [-12.511, 0.837, 0.602], [-8.341, 3.392, 0.602], [-8.341, 0.837, 0.602], [-12.511, 0.003, 3.01], [-12.511, 4.226, 3.01], [-8.341, 0.003, 3.01], [-8.341, 4.226, 3.01], [-4.17, 0.003, 3.01], [-4.17, 4.226, 3.01], [-2.085, 3.392, 4.214], [-2.085, 0.837, 4.214], [-10.426, 3.392, 4.214], [-10.426, 0.837, 4.214], [-6.256, 3.392, 4.214], [-6.256, 0.837, 4.214], [-10.431, 0.001, 6.62], [-10.431, 4.228, 6.601], [-6.243, 0.008, 6.623], [-6.228, 4.233, 6.6], [-2.073, -0.004, 6.617], [-2.099, 4.22, 6.624], [-8.327, 3.373, 7.747], [-4.179, 3.382, 7.84], [-12.51, 3.385, 7.797], [-8.341, 0.832, 7.798], [-4.152, 0.831, 7.826], [-12.51, 0.834, 7.831], [-8.278, 4.248, 10.11], [-8.272, 0.037, 10.228], [-0.007, 4.236, 10.188], [-4.242, 4.223, 10.261], [-4.162, 6.776, 10.236], [-0.022, 0.014, 10.255], [-10.361, 3.613, 11.428], [-2.149, 3.47, 11.402], [-6.202, 0.894, 11.41], [-10.42, 0.803, 11.437], [-2.09, 0.854, 11.469], [-6.309, 3.534, 11.665], [-9.746, 5.766, 13.077], [-6.91, 6.192, 13.21], [-0.637, 2.891, 13.579], [-4.249, 5.743, 13.638], [-10.468, 2.02, 13.591], [-1.838, 0.247, 13.797], [-8.08, 3.47, 13.824], [-2.093, 4.632, 14.082], [-8.31, 0.994, 14.292], [-6.012, 4.349, 14.559], [-12.307, 0.912, 14.772], [-12.322, 5.231, 14.815], [-6.024, 1.723, 14.723], [-9.959, 4.379, 14.982], [-3.685, 1.012, 15.144], [-3.844, 3.462, 15.251], [-10.129, 0.09, 15.553], [-7.797, 5.52, 15.805], [-1.672, 1.998, 16.086], [-11.435, 2.83, 16.052], [-5.102, 6.194, 16.252], [-2.362, 5.62, 16.331], [-8.673, 2.369, 16.415], [-12.473, 0.087, 17.105], [-6.218, 3.503, 16.896], [-0.266, 4.456, 17.192], [-6.544, 1.087, 17.071], [-10.394, 1.182, 17.636], [-4.158, 4.377, 17.628], [-10.376, 5.014, 17.615], [-4.165, 1.764, 17.691], [-1.758, 1.086, 18.33], [-8.045, 4.432, 18.092], [-2.07, 3.572, 18.417], [-8.343, 0.116, 18.238], [-12.137, 2.386, 18.735], [-6.04, 5.496, 18.942], [-9.421, 2.815, 19.219], [-3.339, 6.206, 19.055], [-0.622, 5.778, 19.537], [-6.719, 2.11, 19.34], [-10.688, 0.182, 19.858], [-4.414, 3.505, 20.041], [-11.0, 4.474, 19.942], [-4.714, 1.044, 20.186], [-8.6, 0.987, 20.649], [-2.364, 4.574, 20.636], [-8.592, 5.15, 20.584], [-2.381, 1.623, 20.658], [-12.492, 1.068, 21.08], [-6.212, 4.474, 21.211], [-0.286, 3.477, 21.165], [-6.54, 0.114, 21.384], [-10.397, 2.23, 21.942], [-4.082, 5.763, 21.86]]}}, {"contact_face": "(10-10)", "contact_strains_percent": [-3.2, -3.3], "area_angstrom2": 84.8, "formula": "Cd41Pd62S41Si28", "electron_barrier_eV": 0.52, "hole_barrier_eV": 1.64, "interface_energy_J_per_m2": 1.2, "rough_electron_barriers_at_the_semiconductors_upper_and_lower_faces_from_the_field_in_its_middle_eV": [0.58, 0.47], "k_mesh": [4, 2, 1], "largest_force_eV_per_angstrom": 0.112, "relaxation_settled": true, "thickest_mixed_layer_angstrom": 0.0, "contact_atoms": 90, "contact_atoms_over_3.6_angstrom_from_the_semiconductors": 64, "structure_from_the_learned_potential": {"lattice_angstrom": [[0.0, 6.778, 0.0], [-12.511, 0.0, 0.0], [-4.029, 0.242, 39.466]], "species": ["Pd", "Pd", "Pd", "Pd", "Pd", "Pd", "Pd", "Pd", "Si", "Si", "Si", "Pd", "Pd", "Pd", "Si", "Pd", "Pd", "Pd", "Pd", "Pd", "S", "Cd", "Cd", "S", "Cd", "Cd", "Cd", "S", "S", "Cd", "S", "S", "S", "S", "Cd", "Cd", "Cd", "Cd", "S", "Cd", "S", "Cd", "S", "Cd", "S", "Cd", "S", "Cd", "S", "Cd", "S", "Cd", "S", "Cd", "S", "Cd", "S", "Cd", "S", "Cd", "S", "Cd", "S", "Cd", "S", "Cd", "S", "Cd", "S", "Cd", "S", "Cd", "S", "Cd", "S", "Cd", "S", "Cd", "S", "Cd", "S", "Cd", "S", "Cd", "S", "Cd", "S", "S", "S", "Cd", "Cd", "S", "Cd", "Cd", "Cd", "S", "S", "Cd", "S", "Cd", "S", "S", "Pd", "Pd", "Si", "Pd", "Pd", "Pd", "Pd", "Si", "Si", "Si", "Pd", "Pd", "Pd", "Pd", "Pd", "Pd", "Pd", "Pd", "Si", "Si", "Si", "Si", "Pd", "Pd", "Pd", "Pd", "Pd", "Pd", "Pd", "Pd", "Si", "Si", "Si", "Si", "Pd", "Pd", "Pd", "Pd", "Si", "Si", "Si", "Si", "Pd", "Pd", "Pd", "Pd", "Pd", "Pd", "Pd", "Pd", "Pd", "Pd", "Pd", "Pd", "Si", "Si", "Si", "Si", "Pd", "Pd", "Pd", "Pd", "Pd", "Pd", "Pd", "Pd", "Si", "Si", "Si", "Si"], "cartesian_positions_angstrom": [[-2.263, 1.101, -15.686], [-2.228, 4.366, -15.647], [-8.511, 0.905, -15.501], [-8.575, 4.582, -15.446], [-6.777, 2.766, -14.341], [-0.486, 6.159, -14.479], [-0.396, 2.681, -14.33], [-6.71, 6.112, -14.066], [-2.946, 6.137, -14.079], [-9.271, 2.725, -14.008], [-2.921, 2.73, -14.017], [-4.601, 1.081, -13.904], [-10.813, 0.933, -13.899], [-10.88, 4.517, -13.737], [-9.094, 6.139, -13.6], [-4.536, 4.4, -13.663], [-1.885, 4.448, -12.694], [-2.054, 1.008, -12.649], [-8.26, 1.29, -12.398], [-8.314, 4.208, -12.429], [-12.239, 4.156, -11.601], [-12.208, 6.755, -11.651], [-4.362, 0.067, -11.289], [-4.351, 4.288, -11.218], [-8.408, 5.99, -10.499], [-9.955, 3.381, -10.38], [-6.672, 3.515, -10.351], [-6.466, 0.918, -10.204], [-1.999, 0.796, -10.196], [-2.139, 3.329, -10.164], [-10.35, 0.846, -10.141], [-10.401, 4.212, -7.918], [-6.285, 4.239, -7.867], [-2.063, 4.209, -7.809], [-6.265, 6.794, -7.76], [-2.087, 6.746, -7.767], [-10.47, 6.764, -7.722], [-8.351, 3.421, -6.616], [-8.36, 0.857, -6.597], [-4.202, 3.423, -6.635], [-4.172, 0.856, -6.628], [-12.453, 3.414, -6.629], [-12.54, 0.858, -6.595], [-4.17, 0.003, -4.214], [-4.17, 4.226, -4.214], [-12.511, 0.003, -4.214], [-12.511, 4.226, -4.214], [-8.341, 0.003, -4.214], [-8.341, 4.226, -4.214], [-6.256, 3.392, -3.01], [-6.256, 0.837, -3.01], [-2.085, 3.392, -3.01], [-2.085, 0.837, -3.01], [-10.426, 3.392, -3.01], [-10.426, 0.837, -3.01], [-2.085, 0.003, -0.602], [-2.085, 4.226, -0.602], [-10.426, 0.003, -0.602], [-10.426, 4.226, -0.602], [-6.256, 0.003, -0.602], [-6.256, 4.226, -0.602], [-4.17, 3.392, 0.602], [-4.17, 0.837, 0.602], [-12.511, 3.392, 0.602], [-12.511, 0.837, 0.602], [-8.341, 3.392, 0.602], [-8.341, 0.837, 0.602], [-12.511, 0.003, 3.01], [-12.511, 4.226, 3.01], [-8.341, 0.003, 3.01], [-8.341, 4.226, 3.01], [-4.17, 0.003, 3.01], [-4.17, 4.226, 3.01], [-2.085, 3.392, 4.214], [-2.085, 0.837, 4.214], [-10.426, 3.392, 4.214], [-10.426, 0.837, 4.214], [-6.256, 3.392, 4.214], [-6.256, 0.837, 4.214], [-10.425, -0.033, 6.586], [-10.358, 4.195, 6.628], [-6.253, 0.005, 6.61], [-6.249, 4.232, 6.612], [-2.111, -0.005, 6.616], [-2.132, 4.208, 6.653], [0.012, 3.326, 7.641], [-4.187, 0.858, 7.816], [-8.359, 0.821, 7.794], [-12.499, 0.798, 7.798], [-8.274, 3.373, 7.875], [-4.237, 3.417, 7.919], [-12.247, 4.216, 10.058], [-8.389, 6.619, 10.099], [-4.18, 6.744, 10.192], [-12.416, 0.024, 10.219], [-8.039, 4.134, 10.302], [-4.317, 4.229, 10.347], [-2.068, 3.515, 11.089], [-2.077, 0.97, 11.18], [-10.019, 3.291, 11.558], [-6.327, 0.791, 11.382], [-10.304, 0.691, 11.566], [-6.215, 4.339, 12.053], [-12.329, 4.546, 12.454], [-6.721, 6.435, 13.21], [-2.246, 1.356, 13.564], [-8.536, 4.838, 13.644], [-8.567, 1.194, 13.654], [-2.325, 4.537, 13.73], [-0.774, 6.334, 13.732], [-6.992, 2.983, 13.806], [-0.565, 2.954, 13.983], [-10.811, 6.442, 13.76], [-4.409, 6.34, 13.851], [-4.554, 2.961, 14.007], [-10.653, 2.988, 14.283], [-6.258, 1.136, 15.181], [-6.242, 4.794, 15.237], [-12.455, 1.153, 15.386], [-12.409, 4.814, 15.416], [-10.077, 1.154, 15.719], [-3.905, 1.246, 15.579], [-10.026, 4.871, 15.629], [-3.901, 4.679, 15.611], [-2.146, 6.379, 15.904], [-8.263, 6.395, 16.225], [-2.056, 2.919, 16.059], [-8.273, 2.965, 15.968], [-11.39, 6.388, 17.439], [-5.418, 6.384, 17.369], [-11.65, 2.951, 17.386], [-5.159, 2.953, 17.187], [-0.807, 1.161, 17.698], [-7.042, 1.421, 17.639], [-0.789, 4.782, 17.675], [-7.043, 4.555, 17.602], [-3.166, 1.145, 17.968], [-9.374, 1.414, 18.068], [-3.158, 4.786, 17.939], [-9.381, 4.546, 18.023], [-3.928, 6.352, 19.67], [-10.156, 6.365, 19.593], [-3.893, 2.974, 19.436], [-10.184, 2.979, 19.742], [-1.51, 6.352, 19.664], [-7.756, 6.365, 19.561], [-1.499, 2.975, 19.328], [-7.768, 2.972, 19.771], [-11.851, 1.296, 19.707], [-5.578, 1.306, 19.58], [-11.85, 4.652, 19.673], [-5.586, 4.638, 19.55], [-3.077, 1.409, 21.137], [-9.388, 1.212, 21.272], [-3.086, 4.528, 21.138], [-9.392, 4.738, 21.229], [-0.773, 1.284, 21.641], [-7.049, 1.206, 21.522], [-0.783, 4.659, 21.628], [-7.051, 4.739, 21.525], [-5.131, 6.352, 21.869], [-11.517, 6.338, 21.929], [-5.306, 2.984, 21.788], [-11.492, 2.996, 22.015], [-2.209, 6.344, 23.106], [-8.38, 6.304, 23.31], [-2.011, 2.984, 23.248], [-8.499, 3.04, 23.265], [-3.871, 1.354, 23.444], [-10.17, 1.212, 23.611], [-3.869, 4.593, 23.483], [-10.211, 4.761, 23.638]]}, "structure_relaxed_in_r2scan": {"lattice_angstrom": [[0.0, 6.778, 0.0], [-12.511, 0.0, 0.0], [-4.048, 0.238, 39.48]], "species": ["Pd", "Pd", "Pd", "Pd", "Pd", "Pd", "Pd", "Pd", "Si", "Si", "Si", "Pd", "Pd", "Pd", "Si", "Pd", "Pd", "Pd", "Pd", "Pd", "S", "Cd", "Cd", "S", "Cd", "Cd", "Cd", "S", "S", "Cd", "S", "S", "S", "S", "Cd", "Cd", "Cd", "Cd", "S", "Cd", "S", "Cd", "S", "Cd", "S", "Cd", "S", "Cd", "S", "Cd", "S", "Cd", "S", "Cd", "S", "Cd", "S", "Cd", "S", "Cd", "S", "Cd", "S", "Cd", "S", "Cd", "S", "Cd", "S", "Cd", "S", "Cd", "S", "Cd", "S", "Cd", "S", "Cd", "S", "Cd", "S", "Cd", "S", "Cd", "S", "Cd", "S", "S", "S", "Cd", "Cd", "S", "Cd", "Cd", "Cd", "S", "S", "Cd", "S", "Cd", "S", "S", "Pd", "Pd", "Si", "Pd", "Pd", "Pd", "Pd", "Si", "Si", "Si", "Pd", "Pd", "Pd", "Pd", "Pd", "Pd", "Pd", "Pd", "Si", "Si", "Si", "Si", "Pd", "Pd", "Pd", "Pd", "Pd", "Pd", "Pd", "Pd", "Si", "Si", "Si", "Si", "Pd", "Pd", "Pd", "Pd", "Si", "Si", "Si", "Si", "Pd", "Pd", "Pd", "Pd", "Pd", "Pd", "Pd", "Pd", "Pd", "Pd", "Pd", "Pd", "Si", "Si", "Si", "Si", "Pd", "Pd", "Pd", "Pd", "Pd", "Pd", "Pd", "Pd", "Si", "Si", "Si", "Si"], "cartesian_positions_angstrom": [[-2.268, 1.122, -15.704], [-2.213, 4.354, -15.645], [-8.482, 0.91, -15.487], [-8.558, 4.577, -15.445], [-6.737, 2.783, -14.353], [-0.468, 6.168, -14.506], [-0.386, 2.657, -14.351], [-6.711, 6.099, -14.078], [-2.923, 6.135, -14.142], [-9.253, 2.724, -14.05], [-2.962, 2.723, -14.019], [-4.605, 1.018, -13.935], [-10.806, 0.959, -13.923], [-10.883, 4.479, -13.727], [-9.117, 6.129, -13.643], [-4.525, 4.46, -13.621], [-1.846, 4.437, -12.723], [-2.055, 1.0, -12.645], [-8.209, 1.292, -12.442], [-8.278, 4.194, -12.444], [-12.291, 4.175, -11.478], [-12.196, 6.768, -11.704], [-4.376, 0.1, -11.323], [-4.305, 4.336, -11.125], [-8.476, 6.02, -10.542], [-9.979, 3.369, -10.434], [-6.64, 3.526, -10.365], [-6.503, 0.924, -10.214], [-2.019, 0.828, -10.18], [-2.091, 3.359, -10.158], [-10.41, 0.854, -10.085], [-10.403, 4.208, -7.919], [-6.292, 4.243, -7.85], [-2.067, 4.216, -7.781], [-6.282, 6.797, -7.784], [-2.1, 6.746, -7.787], [-10.488, 6.749, -7.697], [-8.36, 3.422, -6.624], [-8.37, 0.86, -6.59], [-4.211, 3.415, -6.643], [-4.188, 0.851, -6.626], [-12.448, 3.411, -6.636], [-12.558, 0.859, -6.582], [-4.17, 0.003, -4.214], [-4.17, 4.226, -4.214], [-12.511, 0.003, -4.214], [-12.511, 4.226, -4.214], [-8.341, 0.003, -4.214], [-8.341, 4.226, -4.214], [-6.256, 3.392, -3.01], [-6.256, 0.837, -3.01], [-2.085, 3.392, -3.01], [-2.085, 0.837, -3.01], [-10.426, 3.392, -3.01], [-10.426, 0.837, -3.01], [-2.085, 0.003, -0.602], [-2.085, 4.226, -0.602], [-10.426, 0.003, -0.602], [-10.426, 4.226, -0.602], [-6.256, 0.003, -0.602], [-6.256, 4.226, -0.602], [-4.17, 3.392, 0.602], [-4.17, 0.837, 0.602], [-12.511, 3.392, 0.602], [-12.511, 0.837, 0.602], [-8.341, 3.392, 0.602], [-8.341, 0.837, 0.602], [-12.511, 0.003, 3.01], [-12.511, 4.226, 3.01], [-8.341, 0.003, 3.01], [-8.341, 4.226, 3.01], [-4.17, 0.003, 3.01], [-4.17, 4.226, 3.01], [-2.085, 3.392, 4.214], [-2.085, 0.837, 4.214], [-10.426, 3.392, 4.214], [-10.426, 0.837, 4.214], [-6.256, 3.392, 4.214], [-6.256, 0.837, 4.214], [-10.425, -0.042, 6.589], [-10.363, 4.193, 6.618], [-6.253, -0.014, 6.61], [-6.248, 4.219, 6.606], [-2.115, -0.016, 6.624], [-2.141, 4.204, 6.64], [0.005, 3.331, 7.655], [-4.191, 0.834, 7.806], [-8.356, 0.806, 7.768], [-12.502, 0.806, 7.761], [-8.282, 3.348, 7.869], [-4.235, 3.388, 7.93], [-12.276, 4.222, 10.05], [-8.413, 6.597, 10.093], [-4.18, 6.704, 10.201], [-12.412, 0.031, 10.193], [-8.069, 4.108, 10.274], [-4.322, 4.188, 10.34], [-2.071, 3.498, 11.111], [-2.071, 0.96, 11.125], [-9.991, 3.292, 11.649], [-6.338, 0.728, 11.344], [-10.314, 0.701, 11.518], [-6.268, 4.39, 12.074], [-12.324, 4.538, 12.435], [-6.694, 6.483, 13.267], [-2.238, 1.388, 13.548], [-8.528, 4.868, 13.686], [-8.595, 1.182, 13.692], [-2.306, 4.531, 13.749], [-0.773, 6.344, 13.77], [-7.036, 2.985, 13.81], [-0.529, 2.961, 14.013], [-10.814, 6.399, 13.777], [-4.385, 6.335, 13.933], [-4.564, 2.996, 13.918], [-10.624, 3.027, 14.377], [-6.221, 1.205, 15.175], [-6.221, 4.761, 15.224], [-12.429, 1.157, 15.389], [-12.427, 4.818, 15.444], [-10.051, 1.12, 15.736], [-3.861, 1.341, 15.547], [-10.019, 4.939, 15.667], [-3.874, 4.614, 15.628], [-2.172, 6.406, 15.895], [-8.186, 6.4, 16.207], [-1.982, 2.926, 16.082], [-8.25, 2.974, 16.025], [-11.404, 6.396, 17.453], [-5.407, 6.384, 17.344], [-11.676, 2.948, 17.454], [-5.172, 2.968, 17.209], [-0.808, 1.146, 17.707], [-7.036, 1.383, 17.626], [-0.787, 4.787, 17.695], [-7.035, 4.589, 17.592], [-3.17, 1.174, 17.97], [-9.373, 1.365, 18.089], [-3.146, 4.773, 17.947], [-9.374, 4.608, 18.049], [-3.963, 6.358, 19.651], [-10.13, 6.366, 19.654], [-3.884, 2.985, 19.446], [-10.261, 2.984, 19.671], [-1.552, 6.359, 19.64], [-7.747, 6.368, 19.68], [-1.476, 2.974, 19.319], [-7.775, 2.982, 19.692], [-11.868, 1.233, 19.744], [-5.58, 1.32, 19.569], [-11.868, 4.722, 19.705], [-5.591, 4.638, 19.544], [-3.082, 1.384, 21.12], [-9.39, 1.33, 21.255], [-3.088, 4.563, 21.135], [-9.402, 4.632, 21.223], [-0.79, 1.19, 21.67], [-7.058, 1.306, 21.506], [-0.793, 4.758, 21.656], [-7.065, 4.636, 21.533], [-5.223, 6.349, 21.848], [-11.416, 6.343, 21.994], [-5.263, 2.989, 21.793], [-11.6, 2.994, 22.016], [-2.214, 6.351, 23.17], [-8.361, 6.3, 23.24], [-1.998, 2.979, 23.233], [-8.513, 3.06, 23.342], [-3.893, 1.355, 23.408], [-10.156, 1.218, 23.583], [-3.867, 4.581, 23.479], [-10.196, 4.772, 23.625]]}}, {"contact_face": "(10-11)", "contact_strains_percent": [4.7, -5.3], "area_angstrom2": 84.8, "formula": "Cd42Pd52S42Si24", "electron_barrier_eV": 0.61, "hole_barrier_eV": 1.56, "interface_energy_J_per_m2": 1.13, "k_mesh": [4, 2, 1], "largest_force_eV_per_angstrom": 0.086, "relaxation_settled": true, "thickest_mixed_layer_angstrom": 0.0, "contact_atoms": 76, "contact_atoms_over_3.6_angstrom_from_the_semiconductors": 50, "structure_from_the_learned_potential": {"lattice_angstrom": [[0.0, 6.778, 0.0], [-12.511, 0.0, 0.0], [5.478, -0.019, 38.072]], "species": ["Pd", "Pd", "Pd", "Pd", "Pd", "Pd", "Si", "Si", "Pd", "Pd", "Si", "Si", "Si", "Si", "Pd", "Pd", "Pd", "Pd", "Pd", "Pd", "Pd", "Cd", "S", "S", "Cd", "Cd", "S", "S", "S", "Cd", "Cd", "Cd", "S", "Cd", "S", "Cd", "S", "S", "Cd", "Cd", "S", "Cd", "S", "Cd", "S", "Cd", "S", "Cd", "S", "Cd", "S", "Cd", "S", "Cd", "S", "Cd", "S", "Cd", "S", "Cd", "S", "Cd", "S", "Cd", "S", "Cd", "S", "Cd", "S", "Cd", "S", "Cd", "S", "Cd", "S", "Cd", "S", "Cd", "S", "Cd", "S", "Cd", "S", "Cd", "S", "Cd", "S", "Cd", "S", "S", "Cd", "S", "Cd", "S", "Cd", "Cd", "Cd", "S", "S", "S", "Cd", "Cd", "S", "S", "Cd", "Pd", "Pd", "Pd", "Pd", "Pd", "Pd", "Pd", "Si", "Si", "Si", "Si", "Pd", "Pd", "Si", "Si", "Pd", "Pd", "Pd", "Pd", "Pd", "Pd", "Pd", "Pd", "Pd", "Pd", "Si", "Si", "Pd", "Pd", "Si", "Si", "Si", "Si", "Pd", "Pd", "Pd", "Pd", "Pd", "Pd", "Pd", "Pd", "Pd", "Pd", "Si", "Si", "Pd", "Pd", "Si", "Si", "Si", "Si", "Pd", "Pd", "Pd", "Pd"], "cartesian_positions_angstrom": [[-8.77, 1.948, -16.049], [-2.573, 5.292, -16.003], [-5.3, 6.107, -15.894], [-11.491, 2.687, -15.791], [-1.266, 1.237, -15.366], [-7.493, 4.671, -15.238], [-1.054, 3.76, -14.925], [-7.344, 0.367, -14.893], [-3.397, 2.897, -14.679], [-9.657, 6.374, -14.624], [-9.645, 3.776, -14.51], [-3.388, 0.4, -14.529], [-11.979, 0.34, -14.109], [-5.731, 3.496, -14.124], [-11.664, 4.678, -13.647], [-5.445, 1.153, -13.708], [-1.57, 5.949, -13.475], [-7.857, 2.534, -13.432], [-4.314, 5.208, -13.447], [-10.512, 1.893, -13.15], [-0.73, 2.404, -12.983], [-8.337, 6.79, -12.005], [-8.305, 4.144, -11.582], [-12.467, 4.161, -11.357], [-12.526, 0.076, -11.283], [-4.214, 0.162, -11.255], [-4.206, 4.322, -11.237], [-10.302, 0.756, -10.328], [-6.443, 0.82, -10.302], [-10.272, 3.328, -10.213], [-2.126, 3.452, -10.163], [-6.331, 3.377, -10.206], [-2.102, 0.893, -10.108], [-6.3, -0.006, -7.888], [-10.413, 4.204, -7.847], [-10.388, -0.014, -7.862], [-6.268, 4.218, -7.808], [-2.067, 4.231, -7.756], [-2.104, 6.777, -7.707], [-8.341, 3.386, -6.606], [-8.346, 0.831, -6.62], [-4.186, 3.39, -6.61], [-4.231, 0.832, -6.626], [-12.478, 3.376, -6.606], [-12.468, 0.819, -6.634], [-4.17, 0.003, -4.214], [-4.17, 4.226, -4.214], [-12.511, 0.003, -4.214], [-12.511, 4.226, -4.214], [-8.341, 0.003, -4.214], [-8.341, 4.226, -4.214], [-6.256, 3.392, -3.01], [-6.256, 0.837, -3.01], [-2.085, 3.392, -3.01], [-2.085, 0.837, -3.01], [-10.426, 3.392, -3.01], [-10.426, 0.837, -3.01], [-2.085, 0.003, -0.602], [-2.085, 4.226, -0.602], [-10.426, 0.003, -0.602], [-10.426, 4.226, -0.602], [-6.256, 0.003, -0.602], [-6.256, 4.226, -0.602], [-4.17, 3.392, 0.602], [-4.17, 0.837, 0.602], [-12.511, 3.392, 0.602], [-12.511, 0.837, 0.602], [-8.341, 3.392, 0.602], [-8.341, 0.837, 0.602], [-12.511, 0.003, 3.01], [-12.511, 4.226, 3.01], [-8.341, 0.003, 3.01], [-8.341, 4.226, 3.01], [-4.17, 0.003, 3.01], [-4.17, 4.226, 3.01], [-2.085, 3.392, 4.214], [-2.085, 0.837, 4.214], [-10.426, 3.392, 4.214], [-10.426, 0.837, 4.214], [-6.256, 3.392, 4.214], [-6.256, 0.837, 4.214], [-10.414, -0.008, 6.605], [-10.376, 4.212, 6.632], [-6.26, -0.012, 6.6], [-6.259, 4.21, 6.625], [-2.123, -0.022, 6.601], [-2.134, 4.2, 6.637], [-12.501, 3.377, 7.711], [-8.332, 0.822, 7.801], [-0.021, 0.831, 7.753], [-4.216, 3.361, 7.858], [-4.188, 0.804, 7.842], [-8.305, 3.374, 7.892], [-0.014, 4.263, 10.117], [-8.276, -0.024, 10.194], [-12.475, 0.046, 10.155], [-4.342, 6.696, 10.203], [-8.186, 4.197, 10.309], [-4.319, 4.125, 10.327], [-10.398, 0.914, 11.231], [-10.416, 3.528, 11.255], [-2.104, 3.423, 11.281], [-2.143, 0.733, 11.335], [-6.304, 0.746, 11.566], [-6.282, 3.388, 12.002], [-1.316, 5.754, 12.974], [-4.048, 5.257, 13.164], [-10.246, 1.788, 13.439], [-6.695, 5.929, 13.427], [-0.466, 2.566, 13.458], [-9.089, 4.522, 13.677], [-2.878, 1.278, 13.619], [-8.821, 0.093, 14.144], [-2.573, 3.709, 14.119], [-11.149, 3.772, 14.513], [-4.895, 0.381, 14.503], [-4.893, 2.955, 14.618], [-11.153, 6.252, 14.662], [-7.199, 3.742, 14.892], [-0.97, 0.36, 14.889], [-7.054, 1.26, 15.253], [-0.772, 4.607, 15.368], [-3.034, 6.095, 15.785], [-9.243, 2.716, 15.876], [-11.959, 1.881, 15.975], [-5.751, 5.319, 16.024], [-8.5, 5.777, 16.319], [-2.251, 2.346, 16.228], [-10.962, 4.591, 16.935], [-4.701, 1.233, 16.87], [-10.61, 0.226, 17.041], [-4.381, 3.645, 17.03], [-0.512, 6.456, 17.521], [-6.761, 3.025, 17.544], [-0.505, 3.554, 17.512], [-6.753, 0.283, 17.524], [-9.15, 3.651, 18.168], [-2.89, 0.262, 18.091], [-8.825, 1.17, 18.266], [-2.556, 4.567, 18.173], [-11.249, 2.368, 18.694], [-4.936, 5.857, 18.742], [-1.451, 1.901, 19.041], [-7.619, 5.288, 19.043], [-10.324, 5.785, 19.36], [-4.125, 2.499, 19.32], [-0.222, 4.559, 19.768], [-6.491, 1.178, 19.867], [-12.431, 0.261, 19.899], [-6.178, 3.651, 19.99], [-2.304, 6.393, 20.516], [-8.555, 3.043, 20.533], [-2.3, 3.701, 20.539], [-8.552, 0.197, 20.543], [-10.957, 3.618, 21.012], [-4.676, 0.258, 21.032], [-10.623, 1.2, 21.135], [-4.367, 4.619, 21.212], [-0.551, 2.422, 21.751], [-6.807, 5.755, 21.834]]}, "structure_relaxed_in_r2scan": {"lattice_angstrom": [[0.0, 6.778, 0.0], [-12.511, 0.0, 0.0], [5.465, -0.021, 38.082]], "species": ["Pd", "Pd", "Pd", "Pd", "Pd", "Pd", "Si", "Si", "Pd", "Pd", "Si", "Si", "Si", "Si", "Pd", "Pd", "Pd", "Pd", "Pd", "Pd", "Pd", "Cd", "S", "S", "Cd", "Cd", "S", "S", "S", "Cd", "Cd", "Cd", "S", "Cd", "S", "Cd", "S", "S", "Cd", "Cd", "S", "Cd", "S", "Cd", "S", "Cd", "S", "Cd", "S", "Cd", "S", "Cd", "S", "Cd", "S", "Cd", "S", "Cd", "S", "Cd", "S", "Cd", "S", "Cd", "S", "Cd", "S", "Cd", "S", "Cd", "S", "Cd", "S", "Cd", "S", "Cd", "S", "Cd", "S", "Cd", "S", "Cd", "S", "Cd", "S", "Cd", "S", "Cd", "S", "S", "Cd", "S", "Cd", "S", "Cd", "Cd", "Cd", "S", "S", "S", "Cd", "Cd", "S", "S", "Cd", "Pd", "Pd", "Pd", "Pd", "Pd", "Pd", "Pd", "Si", "Si", "Si", "Si", "Pd", "Pd", "Si", "Si", "Pd", "Pd", "Pd", "Pd", "Pd", "Pd", "Pd", "Pd", "Pd", "Pd", "Si", "Si", "Pd", "Pd", "Si", "Si", "Si", "Si", "Pd", "Pd", "Pd", "Pd", "Pd", "Pd", "Pd", "Pd", "Pd", "Pd", "Si", "Si", "Pd", "Pd", "Si", "Si", "Si", "Si", "Pd", "Pd", "Pd", "Pd"], "cartesian_positions_angstrom": [[-8.738, 1.94, -16.087], [-2.517, 5.272, -16.005], [-5.274, 6.076, -15.916], [-11.477, 2.663, -15.827], [-1.273, 1.228, -15.335], [-7.483, 4.676, -15.235], [-1.061, 3.702, -14.98], [-7.343, 0.343, -14.928], [-3.441, 2.88, -14.729], [-9.682, 6.386, -14.664], [-9.668, 3.799, -14.569], [-3.442, 0.367, -14.591], [-11.994, 0.343, -14.11], [-5.74, 3.469, -14.137], [-11.714, 4.672, -13.71], [-5.476, 1.125, -13.712], [-1.615, 6.009, -13.444], [-7.912, 2.508, -13.476], [-4.32, 5.177, -13.413], [-10.557, 1.922, -13.181], [-0.752, 2.441, -12.96], [-8.294, 6.816, -12.016], [-8.273, 4.156, -11.571], [-12.481, 4.198, -11.345], [-12.493, 0.119, -11.314], [-4.186, 0.201, -11.312], [-4.199, 4.371, -11.146], [-10.28, 0.78, -10.306], [-6.405, 0.829, -10.267], [-10.266, 3.356, -10.246], [-2.116, 3.428, -10.166], [-6.321, 3.376, -10.185], [-2.082, 0.88, -10.084], [-6.289, -0.01, -7.878], [-10.413, 4.208, -7.852], [-10.384, -0.014, -7.867], [-6.27, 4.222, -7.779], [-2.064, 4.226, -7.744], [-2.096, 6.765, -7.702], [-8.349, 3.381, -6.61], [-8.345, 0.833, -6.613], [-4.18, 3.384, -6.615], [-4.22, 0.833, -6.614], [-12.476, 3.372, -6.613], [-12.46, 0.822, -6.623], [-4.17, 0.003, -4.214], [-4.17, 4.226, -4.214], [-12.511, 0.003, -4.214], [-12.511, 4.226, -4.214], [-8.341, 0.003, -4.214], [-8.341, 4.226, -4.214], [-6.256, 3.392, -3.01], [-6.256, 0.837, -3.01], [-2.085, 3.392, -3.01], [-2.085, 0.837, -3.01], [-10.426, 3.392, -3.01], [-10.426, 0.837, -3.01], [-2.085, 0.003, -0.602], [-2.085, 4.226, -0.602], [-10.426, 0.003, -0.602], [-10.426, 4.226, -0.602], [-6.256, 0.003, -0.602], [-6.256, 4.226, -0.602], [-4.17, 3.392, 0.602], [-4.17, 0.837, 0.602], [-12.511, 3.392, 0.602], [-12.511, 0.837, 0.602], [-8.341, 3.392, 0.602], [-8.341, 0.837, 0.602], [-12.511, 0.003, 3.01], [-12.511, 4.226, 3.01], [-8.341, 0.003, 3.01], [-8.341, 4.226, 3.01], [-4.17, 0.003, 3.01], [-4.17, 4.226, 3.01], [-2.085, 3.392, 4.214], [-2.085, 0.837, 4.214], [-10.426, 3.392, 4.214], [-10.426, 0.837, 4.214], [-6.256, 3.392, 4.214], [-6.256, 0.837, 4.214], [-10.416, -0.011, 6.612], [-10.383, 4.215, 6.616], [-6.25, -0.015, 6.606], [-6.259, 4.214, 6.617], [-2.123, -0.026, 6.61], [-2.142, 4.202, 6.626], [-12.506, 3.362, 7.701], [-8.327, 0.827, 7.776], [-0.022, 0.825, 7.742], [-4.218, 3.362, 7.867], [-4.185, 0.808, 7.848], [-8.315, 3.371, 7.882], [-0.022, 4.246, 10.087], [-8.277, -0.022, 10.18], [-12.476, 0.015, 10.158], [-4.338, 6.721, 10.237], [-8.213, 4.208, 10.274], [-4.329, 4.146, 10.311], [-10.401, 0.966, 11.14], [-10.432, 3.57, 11.318], [-2.12, 3.463, 11.316], [-2.118, 0.768, 11.328], [-6.322, 0.759, 11.562], [-6.318, 3.417, 12.014], [-1.289, 5.79, 12.95], [-3.996, 5.281, 13.187], [-10.232, 1.763, 13.408], [-6.635, 5.896, 13.468], [-0.412, 2.635, 13.418], [-9.053, 4.495, 13.682], [-2.815, 1.27, 13.689], [-8.801, 0.068, 14.144], [-2.546, 3.715, 14.116], [-11.09, 3.745, 14.572], [-4.866, 0.399, 14.558], [-4.854, 2.966, 14.66], [-11.096, 6.237, 14.711], [-7.191, 3.715, 14.916], [-0.956, 0.295, 14.952], [-7.052, 1.265, 15.244], [-0.752, 4.598, 15.337], [-3.044, 6.057, 15.815], [-9.257, 2.679, 15.896], [-12.004, 1.863, 15.972], [-5.775, 5.308, 16.06], [-8.52, 5.796, 16.323], [-2.276, 2.407, 16.247], [-10.95, 4.582, 16.953], [-4.692, 1.234, 16.889], [-10.644, 0.228, 17.07], [-4.413, 3.66, 17.084], [-0.527, 6.409, 17.529], [-6.771, 3.008, 17.545], [-0.511, 3.569, 17.506], [-6.773, 0.274, 17.508], [-9.145, 3.638, 18.171], [-2.886, 0.257, 18.105], [-8.842, 1.161, 18.276], [-2.571, 4.566, 18.216], [-11.256, 2.37, 18.683], [-4.94, 5.873, 18.731], [-1.445, 1.892, 19.037], [-7.62, 5.278, 19.05], [-10.315, 5.78, 19.376], [-4.12, 2.508, 19.334], [-0.207, 4.548, 19.772], [-6.477, 1.176, 19.831], [-12.431, 0.246, 19.9], [-6.176, 3.643, 19.972], [-2.292, 6.379, 20.518], [-8.533, 3.001, 20.537], [-2.283, 3.687, 20.562], [-8.546, 0.203, 20.559], [-10.924, 3.616, 20.99], [-4.645, 0.271, 20.984], [-10.629, 1.192, 21.122], [-4.375, 4.622, 21.196], [-0.53, 2.436, 21.751], [-6.781, 5.817, 21.825]]}}], "notes_on_the_results": {"notes": ["the search could add or remove atoms at the chemical potentials given, as if from a reservoir, and the interface energy includes what that gained; had the two crystals been their only source, with pure elements left over, the same cells would give 1.36 J/m², or less if those elements reacted in turn", "the calculated gap is 0.2 to 0.4 eV narrower than the measured one"]}, "run_times": ["structure search with the learned potential PET-MAD, 3 runs (160 to 172 atoms): 969 to 1,161 s each on 16 vCPUs (AMD EPYC).", "r²SCAN relaxation in our DFT code, 3 runs (160 to 172 atoms): 171 to 290 s each on 16 vCPUs (AMD EPYC).", "r²SCAN single point in our DFT code (160 atoms): 842 s on 16 vCPUs (AMD EPYC).", "r²SCAN single point in our DFT code, 2 runs (160 to 172 atoms): 215 to 252 s each on 16 vCPUs (AMD EPYC)."]}